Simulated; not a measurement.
{"formula": "Sn2VF6", "space_group": "C2/c", "property": "phonon spectrum", "method": {"name": "harmonic phonons by finite displacements in r²SCAN+U", "program": "Our DFT code for the forces and phonopy 4.13 for the interpolation, with our own scripts for the force constants and sums", "known_error": "In our tests of r²SCAN, 11 of 136 crystals with a measured structure had an imaginary mode, and in 7 crystals whose lowest mode was at 20i to 73i cm⁻¹, VASP's lay within 9 cm⁻¹ of it."}, "notes": ["The force constants are from frozen waves at 6 distinct wavevectors, on a superlattice that is at least 10 Å across.", "The LO–TO splitting is from Born charges and ε∞ found by perturbation theory in our DFT code with PBEsol+U, on the crystal as relaxed in PBEsol+U, with a U of 2.4 eV on V, so the longitudinal modes and the highest frequency are less sure than the rest.", "The optical frequencies at Γ are without the shift of the longitudinal modes.", "The zone's boundary is listed only where a wave doubles the cell.", "The dispersion's lines are in the reciprocal axes of the conventional cell, and run from Γ up to the wave that doubles the primitive cell. A point with * is interpolated, which is least sure for the lowest branches, and can make a real mode imaginary. At ζ = 0 the longitudinal modes have their shift for that direction.", "A negative frequency is an imaginary one.", "Wavevectors q are in the reciprocal axes of the conventional cell. After ≡ comes the shortest equivalent one.", "The values leave out spin–orbit coupling.", "The remaining notes are on the crystal's structure and ground state.", "In our tests on five chlorides and bromides, the gap in r²SCAN with a U was up to 1.5 eV too narrow. We have tested no fluoride, whose gap may be several eV too narrow.", "r²SCAN+U can choose the wrong magnetic order, or give one to a crystal that really has none."], "caution": "Some of these results are doubtful; see the notes after them.", "values": {"has_imaginary_modes": true, "most_imaginary_frequency_cm-1": -14, "most_imaginary_at": "q = (1, 0, 0) ≡ (0, 1, 0)", "highest_frequency_cm-1": 489, "optical_frequencies_at_gamma_cm-1": [38, 51, 60, 76, 81, 81, 88, 102, 108, 113, 119, 125, 127, 127, 139, 146, 149, 160, 164, 168, 182, 188, 196, 196, 207, 209, 227, 229, 236, 238, 242, 246, 273, 288, 288, 324, 328, 328, 339, 345, 348, 356, 357, 370, 375, 376, 387, 395, 411, 428, 431], "highest_longitudinal_frequency_at_gamma_cm-1": 489, "frequencies_at_zone_boundary_cm-1": {"q = (1, 0, 0) ≡ (0, 1, 0)": [-14, 38, 46, 52, 63, 81, 82, 82, 84, 84, 101, 107, 110, 112, 114, 132, 139, 142, 148, 149, 163, 167, 171, 176, 193, 200, 201, 208, 210, 221, 226, 227, 240, 247, 263, 271, 273, 285, 325, 328, 335, 340, 349, 357, 362, 366, 370, 373, 379, 403, 413, 416, 422, 471], "q = (1/2, 1/2, 1/2)": [31, 34, 46, 57, 60, 68, 72, 74, 82, 84, 96, 109, 114, 115, 123, 126, 140, 153, 153, 160, 163, 164, 164, 169, 174, 176, 196, 196, 208, 221, 222, 229, 243, 249, 271, 275, 284, 289, 322, 328, 330, 333, 352, 364, 365, 369, 372, 376, 394, 401, 417, 439, 452, 457], "q = (0, 0, 1/2)": [34, 34, 46, 46, 60, 60, 73, 73, 89, 89, 99, 99, 108, 108, 119, 119, 149, 149, 153, 153, 160, 160, 165, 165, 180, 180, 196, 196, 208, 208, 231, 231, 253, 253, 269, 269, 290, 290, 328, 328, 330, 330, 350, 350, 362, 362, 386, 386, 410, 410, 411, 411, 454, 454], "q = (1/2, 1/2, 0)": [34, 35, 38, 51, 58, 65, 68, 78, 79, 93, 93, 102, 108, 110, 125, 136, 138, 145, 147, 160, 163, 167, 173, 180, 193, 193, 206, 211, 213, 223, 226, 238, 239, 257, 263, 277, 280, 283, 324, 327, 328, 342, 342, 350, 357, 363, 368, 379, 386, 399, 408, 415, 441, 462], "q = (1, 0, 1/2) ≡ (0, 1, 1/2)": [38, 38, 57, 57, 67, 67, 76, 76, 90, 90, 100, 100, 108, 108, 122, 122, 148, 148, 153, 153, 162, 162, 169, 169, 177, 177, 188, 188, 205, 205, 240, 240, 250, 250, 276, 276, 281, 281, 326, 326, 329, 329, 358, 358, 366, 366, 381, 381, 394, 394, 424, 424, 459, 459]}, "dispersion_cm-1": {"(ζ, 0, 0)": {"ζ = 0": [0, 0, 0, 38, 51, 67, 76, 81, 81, 88, 102, 107, 113, 119, 127, 127, 139, 146, 149, 160, 164, 168, 181, 182, 188, 196, 200, 209, 227, 229, 236, 238, 241, 246, 273, 274, 288, 288, 324, 327, 328, 342, 348, 356, 357, 362, 370, 375, 387, 395, 411, 421, 431, 446], "ζ = 1/2*": [30, 32, 46, 55, 62, 66, 68, 70, 75, 95, 102, 106, 108, 111, 128, 129, 135, 142, 146, 158, 165, 169, 172, 176, 191, 194, 206, 212, 221, 225, 226, 240, 245, 253, 263, 275, 281, 282, 324, 327, 329, 342, 344, 351, 360, 363, 370, 378, 386, 402, 409, 416, 433, 457], "ζ = 1": [-14, 38, 46, 52, 63, 81, 82, 82, 84, 84, 101, 107, 110, 112, 114, 132, 139, 142, 148, 149, 163, 167, 171, 176, 193, 200, 201, 208, 210, 221, 226, 227, 240, 247, 263, 271, 273, 285, 325, 328, 335, 340, 349, 357, 362, 366, 370, 373, 379, 403, 413, 416, 422, 471]}, "(0, ζ, 0)": {"ζ = 0": [0, 0, 0, 38, 51, 60, 76, 81, 81, 88, 102, 110, 113, 122, 125, 127, 127, 139, 146, 156, 160, 164, 168, 182, 196, 197, 202, 207, 210, 227, 229, 236, 238, 242, 246, 275, 288, 288, 327, 328, 336, 339, 345, 348, 357, 368, 370, 375, 376, 395, 408, 428, 431, 482], "ζ = 1/2*": [-11, 25, 40, 45, 48, 70, 73, 81, 83, 90, 101, 106, 112, 114, 120, 127, 137, 143, 149, 150, 161, 170, 174, 176, 191, 198, 203, 205, 206, 224, 225, 239, 239, 244, 256, 273, 278, 286, 326, 328, 336, 341, 348, 357, 357, 365, 372, 373, 377, 401, 408, 425, 426, 477], "ζ = 1": [-14, 38, 46, 52, 63, 81, 82, 82, 84, 84, 101, 107, 110, 112, 114, 132, 139, 142, 148, 149, 163, 167, 171, 176, 193, 200, 201, 208, 210, 221, 226, 227, 240, 247, 263, 271, 273, 285, 325, 328, 335, 340, 349, 357, 362, 366, 370, 373, 379, 403, 413, 416, 422, 471]}, "(0, 0, ζ)": {"ζ = 0": [0, 0, 0, 38, 51, 67, 76, 81, 81, 88, 102, 107, 118, 119, 126, 127, 133, 139, 146, 149, 160, 164, 169, 182, 188, 196, 199, 208, 209, 227, 229, 236, 238, 246, 255, 273, 288, 288, 324, 327, 328, 343, 348, 356, 357, 359, 370, 375, 387, 387, 395, 411, 431, 489], "ζ = 1/12*": [-3, 6, 14, 38, 53, 65, 77, 79, 80, 89, 102, 106, 118, 118, 125, 129, 134, 139, 146, 150, 159, 163, 169, 180, 188, 193, 200, 208, 209, 228, 229, 236, 236, 250, 256, 271, 288, 288, 325, 328, 328, 343, 349, 354, 358, 359, 372, 376, 387, 389, 398, 411, 430, 488], "ζ = 1/4*": [17, 19, 38, 39, 58, 64, 69, 73, 85, 91, 100, 103, 112, 115, 119, 134, 139, 141, 146, 154, 155, 161, 174, 175, 183, 185, 199, 199, 210, 222, 233, 233, 237, 257, 262, 268, 287, 290, 326, 328, 329, 338, 351, 351, 357, 365, 379, 382, 396, 399, 407, 420, 424, 479], "ζ = 1/2": [34, 34, 46, 46, 60, 60, 73, 73, 89, 89, 99, 99, 108, 108, 119, 119, 149, 149, 153, 153, 160, 160, 165, 165, 180, 180, 196, 196, 208, 208, 231, 231, 253, 253, 269, 269, 290, 290, 328, 328, 330, 330, 350, 350, 362, 362, 386, 386, 410, 410, 411, 411, 454, 454]}}, "density_of_states": {"bin_width_cm-1": 25, "percent_of_modes": [1, 5, 8, 6, 8, 7, 9, 6, 6, 6, 4, 4, 2, 7, 8, 5, 4, 2, 2, 0], "percent_imaginary": 0.1}, "mean_frequency_cm-1": null, "zero_point_energy_meV_per_atom": null, "vibrational_entropy_J_per_K_mol_atoms": null, "isochoric_heat_capacity_J_per_K_mol_atoms": null}, "structure": {"cell": {"a": 9.274, "b": 11.608, "c": 5.293, "beta": 102.8}, "sites": [["Sn", "8f", 0.1512, 0.1218, 0.0961], ["V", "4e", 0, 0.4238, 0.25], ["F", "8f", 0.1083, 0.1507, 0.4618], ["F", "8f", 0.1252, 0.4436, 0.6267], ["F", "8f", 0.1365, 0.3044, 0.097]], "relaxed_in": "r²SCAN+U (U = 1 eV on V)", "starting_structure": "a calculated one from the Alexandria database"}, "ground_state": {"method": "r²SCAN+U", "program": "our DFT code", "energy_above_hull_meV_per_atom": 90, "magnetic_order": "antiferromagnetic"}, "notes_on_the_results": {"notes": ["There are imaginary modes at 1 of the 6 wavevectors that were calculated. The lowest calculated mode is 14i cm⁻¹ at the zone-boundary point q = (1, 0, 0) ≡ (0, 1, 0). It has 48% of its kinetic energy on Sn, 37% on F and 15% on V. F moves furthest. So the crystal would probably distort at 0 K, unless zero-point motion prevents it. Heat can make such a structure stable, which harmonic phonons can't show.", "The sums over the modes don't count as values, since they need every mode to be real. With every imaginary mode taken as a real one of the same size, the sums over the zone give a mean frequency of 219 cm⁻¹, a zero-point energy of 40.7 meV per atom, and at 298 K an entropy of 30.2 and a heat capacity of 22.3 J/(K·mol of atoms). The lowest gap in the spectrum runs from 293 to 317 cm⁻¹.", "The forces are those of its calculated antiferromagnetic order at 0 K.", "The remaining notes are on the crystal's structure and ground state.", "The crystal's relaxation moved far from the starting structure."]}, "run_times": {"this_property": ["Our DFT code, r²SCAN+U single point, 125 runs (spin-polarised): from 18 s (18 atoms, 96 k-points) to 97 s (36 atoms, 48 k-points) on 16 vCPUs (AMD EPYC), summing to 2.1 h.", "Our DFT code, PBEsol+U single point (18 atoms, 36 k-points, spin-polarised): 21 s on 4 vCPUs (AMD EPYC).", "Our DFT code, PBEsol+U relaxation, 3 runs (18 atoms, spin-polarised): from 22 s (36 k-points, 9 steps) to 25 s (36 k-points, 8 steps) on 16 vCPUs (AMD EPYC), summing to 70 s.", "Our DFT code, PBEsol+U single point with band energies, 3 runs (18 atoms, 144 k-points, spin-polarised): from 20 s (bands at 34 k-points) to 33 s (bands at 79 k-points) on 16 vCPUs (AMD EPYC), summing to 85 s.", "Our DFT code, PBEsol+U DFPT permittivity and Born charges with their ground state (18 atoms, 54 k-points, further k-points of its own for the field's response, spin-polarised): 68 s on 16 vCPUs (AMD EPYC).", "phonopy, phonon spectrum and thermal properties from given force constants (18 atoms): 5 s on 4 vCPUs (AMD EPYC).", "phonopy, phonon density of states from given force constants (18 atoms): 2 s on 4 vCPUs (AMD EPYC).", "phonopy, phonon dispersion from given force constants (18 atoms): 1 s on 4 vCPUs (AMD EPYC).", "Together these used 35 vCPU-hours."]}}